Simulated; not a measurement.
{"subject": "Diffusion of one Cu adatom on W(110) with Ge in a quarter of its top layer", "series": ["Adatoms on W(110) with Ge in a quarter of its top layer, in which the adatom changes", "Cu adatoms on W(110), with a solute in a quarter of its top layer, in which the solute changes"], "substrate": "The cell has W₆₀Ge₄ and one adatom, in 10.95 × 10.95 Å at 109°, and is 22.2 Å high. It was cut from the bcc crystal (a = 3.162 Å in r²SCAN+rVV10), with close-packed rows along x, and its lowest 32 atoms are held. The added element's arrangement is a chosen model, p(2×2), and wasn't compared with others, such as mixed, clustered or misfitted ones. The clean slab was relaxed in each semilocal method, also from one random shake, which found nothing lower by over 0.02 eV. No other reconstruction was tried, whatever the real face does.", "method": {"r²SCAN+rVV10": "Plane-wave PAW in the DFT code, with a cutoff of 450 eV (the middle of a smooth one), 3 × 3 k-points centred on Γ, Gaussian smearing of 0.15 eV extrapolated to zero, and a dipole correction. Sites and saddles were run without spin, unless a test of each found a lower magnetic state. Each site and saddle is converged to 0.03 eV/Å on DFT's own forces, and each saddle's DFT curvature along its path is negative or nearly zero, unless a doubt says otherwise. Forces had an SCF tolerance of 1e-6 eV an atom, which is looser than the default. Each energy had the default, and the program's search for lower electronic states.", "PBEsol": "Converged in the same way at its own lattice constant (-0.2%), with a cutoff of 420 eV. Its points began at r²SCAN+rVV10's, and it had no search of its own for other sites or paths.", "RPBE": "Converged in the same way at its own lattice constant (+1.1%), with a cutoff of 420 eV. Its points began at r²SCAN+rVV10's, and it had no search of its own for other sites or paths.", "search": "The learned potential PET-MAD-S v1.6.0 and then PET-OMat-S v1.0.0, corrected to this case's 26 r²SCAN+rVV10 points, proposed the structures. From 14 unlike places it found 2 sites and traced 5 paths between sites, and 5 exchanges with one surface atom, of which DFT followed the lowest if it came within about 0.6 eV of the hops. Every energy here is DFT's, but which sites a saddle joins, and the stability of each point in other directions, rest on that corrected potential.", "left_out": "The energies have no zero-point or thermal part, and no spin–orbit coupling. The cell is neutral, and the surface has no defects but those named."}, "known_errors": ["No measurement on a strained, capped, alloyed or partly covered metal was compared. Against 87 measured barriers on flat faces, mostly of metals, r²SCAN+rVV10's median error is 26% (0.08 eV), more often too high than too low, which misses our mark of 20%. Between cases that share an adatom or a substrate and differ by over 0.1 eV, it has the right order in 169 of 186 pairs, with a mean error of 47% of the mean difference. The measurements have errors too, and those of different laboratories sometimes differ severalfold. On the 67 that all three have, the median errors are 25% in r²SCAN+rVV10, 26% in PBEsol and 19% in RPBE.", "Against 26 measured adsorption energies of metal atoms, nearly all on metals, r²SCAN+rVV10's median error is 26% (0.53 eV; always guessing the measured median gives 15%), and it binds too strongly in 21. That misses our mark of 10%.", "A harder search from other starts, begun on another potential, was made for 24 random cases of this sort. It changed none of 31 barriers by over 0.03 eV, and 2 more had a value in only one of the searches. Rearranged structures are only met by chance, and it met one over 0.1 eV below the usual search's lowest in 1 of those cases. In one its lowest site was 1.6 eV (20%) higher.", "In 15 random cases on flat metals, two more layers with a finer k-mesh and more vacuum changed barriers by a mean of 0.01 eV (2% of their mean size) and at most 0.03 eV, and adsorption energies by a mean of 0.04 eV (1% or less of their mean size) and at most 0.14 eV. In 1 case the larger cell gave no barrier. In one more the two cells' lowest sites were unlike structures, 2.8 eV apart.", "In 11 random cases on flat metals, a wider cell changed barriers by a mean of 0.01 eV (3% of their mean size) and at most 0.07 eV, and adsorption energies by a mean of 0.04 eV (1% of their mean size) and at most 0.11 eV. In one more the two cells' lowest sites were unlike structures, 1.1 eV apart."], "meanings": "An adsorption energy is from the clean slab and the free atom, and is negative where the atom binds. A barrier for hopping is the highest saddle on the lowest route that was found from the adatom's lowest site to a copy of it, less that site's energy. A structure counts as rearranged, and not as a site, if an atom of the slab has left its place, or if the adatom lies over 2 Å below where it would touch the slab from above (by covalent radii). In an exchange the adatom takes a surface atom's place, and that atom becomes the adatom. Its barrier also counts from the lowest site.", "energies_eV": {"barrier for hopping, in the easiest direction": {"r²SCAN+rVV10": 0.589, "PBEsol": 0.608, "RPBE": 0.582}, "barrier for exchange with a surface atom": {"r²SCAN+rVV10": 0.413, "PBEsol": 0.446, "RPBE": 0.485}, "adsorption energy": {"r²SCAN+rVV10": -3.626, "PBEsol": -3.634, "RPBE": -2.832}}, "agreement_between_methods": ["The barrier for hopping spans 0.026 eV among these 3 methods, or 4% of their mean size.", "The adsorption energy spans 0.802 eV among these 3 methods, or 24% of their mean size.", "Of the easiest hop and exchange, exchange is lower in r²SCAN+rVV10, PBEsol and RPBE.", "They agree on the sign of each energy that more than one of them gives."], "rates_per_second": {"about": "At 25, 100, 250 and 400 °C, for crossing one copy of that saddle from the site that its barrier counts from, by transition-state theory with no tunnelling or recrossing. Every method takes r²SCAN+rVV10's prefactors, which treat the adatom alone, on a held slab, as a quantum harmonic oscillator. The prefactors haven't been checked against measurements, and an error of 0.1 eV in a barrier changes a rate 49-fold at 25 °C and 5.6-fold at 400 °C.", "hopping, in the easiest direction": {"prefactor": "1.8e12, 1.8e12, 1.8e12, 1.8e12 (from vibrations of 2.3, 3.0 and 5.4 THz at the site, and 3.6 and 5.7 THz across the saddle)", "r²SCAN+rVV10": "2.0e2, 2.0e4, 3.8e6, 7.1e7", "PBEsol": "9.6e1, 1.1e4, 2.5e6, 5.1e7", "RPBE": "2.6e2, 2.5e4, 4.5e6, 8.0e7", "fastest_over_slowest": "2.8, 2.2, 1.8, 1.6"}, "exchange with a surface atom": {"prefactor": "1.8e12, 1.8e12, 1.8e12, 1.8e12 (assumed to be that for hopping in the easiest direction, so these rates may be tenfold off or more)", "r²SCAN+rVV10": "1.9e5, 4.8e6, 1.9e8, 1.5e9", "PBEsol": "5.2e4, 1.7e6, 9.2e7, 8.3e8", "RPBE": "1.1e4, 5.1e5, 3.9e7, 4.2e8", "fastest_over_slowest": "16, 9.4, 4.9, 3.5"}}, "routes_in_r²SCAN+rVV10": {"barrier for hopping, in the easiest direction": "Routes of this height span the whole plane. On the corrected potential one of them has 2 moves, of 2.3 and 3.2 Å, and advances by (5.5, 0.0) Å.", "barrier for exchange with a surface atom": "On the corrected potential the Ge atom that is pushed out ends 2.8 Å from where the adatom was."}, "sites_and_saddles_in_r²SCAN+rVV10": {"lowest site": {"place": "a threefold site", "nearest_neighbours_A": "1 W at 2.57, 2 W at 2.58", "height_over_the_clean_slab's_outermost_atom_A": 1.65, "most_displaced_atom_of_the_slab": "W, by 0.07 Å", "adatom's_Bader_charge_e": -0.22, "adatom's_Hirshfeld_moment_muB": 0.0, "change_in_the_work_function_eV": -0.22, "atoms_around_the_adatom_A": "Cu 0.00 0.00 0.00; W -1.38 0.97 -1.93; W 1.43 1.01 -1.90; W -0.47 -1.68 -1.90; Ge 2.29 -1.62 -1.68; Ge 0.47 3.57 -1.66; Ge -3.21 -1.63 -1.66; W 0.51 -0.36 -4.04"}, "saddle of the hop": {"energy_over_the_lowest_site_eV": 0.589, "place": "a short bridge", "nearest_neighbours_A": "1 Ge at 2.36, 1 W at 2.40", "height_over_the_clean_slab's_outermost_atom_A": 1.68, "most_displaced_atom_of_the_slab": "Ge, by 0.20 Å", "adatom's_Bader_charge_e": -0.1, "adatom's_Hirshfeld_moment_muB": 0.0, "change_in_the_work_function_eV": -0.21, "adatom's_rough_share_of_the_motion_along_the_path": 0.98, "atoms_around_the_adatom_A": "Cu 0.00 0.00 0.00; Ge -1.53 0.01 -1.80; W 1.40 0.06 -1.95; W -0.47 -2.52 -1.94; W 0.45 2.61 -1.96; W 2.28 -2.53 -1.97; W -2.30 2.64 -1.94"}, "saddle of the exchange": {"energy_over_the_lowest_site_eV": 0.413, "nearest_neighbours_A": "1 Ge at 2.23, 1 W at 2.52, 2 W at 2.57", "height_over_the_clean_slab's_outermost_atom_A": 0.74, "most_displaced_atom_of_the_slab": "Ge, by 1.43 Å, with its neighbours 1 Cu at 2.23, 1 W at 2.48, 2 W at 2.58 Å", "adatom's_Bader_charge_e": -0.29, "adatom's_Hirshfeld_moment_muB": 0.0, "change_in_the_work_function_eV": 0.03, "adatom's_rough_share_of_the_motion_along_the_path": 0.66, "atoms_around_the_adatom_A": "Cu 0.00 0.00 0.00; Ge 1.28 1.82 0.06; W -1.33 -1.88 -1.03; W -2.22 0.76 -1.04; W 1.46 -1.84 -1.04; W -0.31 -0.44 -3.11; W 3.44 0.89 -1.00; W -0.31 3.54 -1.00; W 2.38 -0.40 -3.14; W -1.17 2.11 -3.14; W 1.52 2.15 -3.10"}, "end of the exchange": {"nearest_neighbours_A": "1 Ge at 2.30, 1 W at 2.50, 2 W at 2.65, 1 W at 2.85, 1 W at 2.86, 2 W at 2.91", "height_over_the_clean_slab's_outermost_atom_A": -0.32, "most_displaced_atom_of_the_slab": "Ge, by 1.84 Å, with its neighbours 1 Cu at 2.30, 1 W at 2.57, 2 W at 2.66 Å", "place": "in the place of the atom that it pushed out", "adatom's_Bader_charge_e": -0.38, "adatom's_Hirshfeld_moment_muB": 0.0, "change_in_the_work_function_eV": 0.02, "atoms_around_the_adatom_A": "Cu 0.00 0.00 0.00; Ge 0.95 1.35 1.60; W -0.75 -1.05 -2.14; W -2.64 0.23 0.02; W 1.09 -2.41 0.02; W 1.12 1.59 -2.08; W -1.65 -2.33 0.00; W 2.89 0.32 0.10; W -0.66 2.84 0.10; W 1.96 -0.98 -2.06; W -1.58 1.52 -2.06; W 2.13 3.02 0.05"}, "other site 1": {"energy_over_the_lowest_site_eV": 0.051, "place": "a long bridge (the lattice's own site)", "nearest_neighbours_A": "1 Ge at 2.39, 1 W at 2.49, 2 W at 2.73", "height_over_the_clean_slab's_outermost_atom_A": 1.43, "most_displaced_atom_of_the_slab": "Ge, by 0.35 Å", "adatom's_Bader_charge_e": -0.2, "adatom's_Hirshfeld_moment_muB": 0.0, "change_in_the_work_function_eV": -0.14, "atoms_around_the_adatom_A": "Cu 0.00 0.00 0.00; Ge -1.08 -1.53 -1.48; W 1.04 1.47 -1.72; W 1.79 -1.20 -1.68; W -1.73 1.29 -1.68; W 0.04 0.06 -3.84"}}, "clean_surface": {"work_function_eV": {"r²SCAN+rVV10": 4.72, "PBEsol": 4.71, "RPBE": 4.45}, "top_layer's_d_band_centre_from_the_Fermi_level_eV": {"r²SCAN+rVV10": {"W": -0.05}}}, "free_atom": {"moment_muB": {"r²SCAN+rVV10": 1.0, "PBEsol": 1.0, "RPBE": 1.0}}, "run_times": ["r²SCAN+rVV10 relaxation of a bulk metal in the DFT code (1 atoms): 9 s on 8 vCPUs (AMD EPYC).", "r²SCAN+rVV10 relaxation of a clean slab (64 atoms): 473 s on 16 vCPUs (AMD EPYC).", "search for sites and paths on the learned potential PET-MAD-S v1.6.0 (65 atoms): 421 s on 8 vCPUs (AMD EPYC).", "r²SCAN+rVV10 single points that steer the search in the DFT code, 5 runs (65 atoms): 50 to 348 s each on 16 vCPUs (AMD EPYC, AMD EPYC 9755, Intel Xeon, Intel Xeon 6975P-C).", "search for sites and paths on the learned potential PET-OMat-S v1.0.0, corrected to the DFT points so far, 4 runs (65 atoms): 280 to 426 s each on 8 vCPUs (AMD EPYC, Intel Xeon).", "r²SCAN+rVV10 points that settle a minimum, and its search for lower states, in the DFT code, 3 runs (65 atoms): 436 to 570 s each on 16 vCPUs (AMD EPYC).", "r²SCAN+rVV10 points that settle a saddle, and its search for lower states, in the DFT code, 2 runs (65 atoms): 453 to 1,577 s each on 16 vCPUs (AMD EPYC, Intel Xeon).", "r²SCAN+rVV10 single point of a clean slab, with the search for lower states, in the DFT code (64 atoms): 1,289 s on 16 vCPUs (Intel Xeon).", "r²SCAN+rVV10 states of a free atom in the DFT code (1 atoms): 31 s on 8 vCPUs (AMD EPYC).", "r²SCAN+rVV10 single points for the adatom's vibrations in the DFT code, 2 runs (65 atoms): 234 to 247 s each on 16 vCPUs (AMD EPYC).", "PBEsol relaxation of a bulk metal in the DFT code (1 atoms): 8 s on 8 vCPUs (AMD EPYC).", "PBEsol relaxation of a clean slab, 2 runs (64 atoms): 38 to 388 s each on 16 vCPUs (AMD EPYC 9755).", "PBEsol single point of a clean slab, with the search for lower states, in the DFT code (64 atoms): 381 s on 16 vCPUs (Intel Xeon).", "PBEsol states of a free atom in the DFT code (1 atoms): 11 s on 8 vCPUs (AMD EPYC).", "PBEsol points that settle a minimum, and its search for lower states, in the DFT code, 2 runs (65 atoms): 301 to 406 s each on 16 vCPUs (AMD EPYC 9755, Intel Xeon).", "PBEsol points that settle a saddle, and its search for lower states, in the DFT code, 2 runs (65 atoms): 179 to 287 s each on 16 vCPUs (AMD EPYC, AMD EPYC 9R45).", "RPBE relaxation of a bulk metal in the DFT code (1 atoms): 7 s on 8 vCPUs (AMD EPYC).", "RPBE relaxation of a clean slab, 2 runs (64 atoms): 22 to 757 s each on 16 vCPUs (AMD EPYC, Intel Xeon).", "RPBE single point of a clean slab, with the search for lower states, in the DFT code (64 atoms): 283 s on 16 vCPUs (AMD EPYC).", "RPBE states of a free atom in the DFT code (1 atoms): 11 s on 8 vCPUs (AMD EPYC).", "RPBE points that settle a minimum, and its search for lower states, in the DFT code, 2 runs (65 atoms): 240 to 404 s each on 16 vCPUs (AMD EPYC, Intel Xeon).", "RPBE points that settle a saddle, and its search for lower states, in the DFT code, 2 runs (65 atoms): 262 to 331 s each on 16 vCPUs (AMD EPYC, Intel Xeon)."]}